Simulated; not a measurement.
{"formula": "ZrS2", "space_group": "P-3m1", "property": "relaxed structure and ground state", "method": {"name": "OFR2", "program": "VASP 6.6.1", "in_general": "The crystal is relaxed with density functional theory in VASP, a plane-wave PAW code, using OFR2, a meta-GGA functional that takes the density's Laplacian in place of the orbitals' kinetic energy, with spin. DFT starts from a learned potential's guess (PET-MAD or PET-OMat) where that lies near the starting structure, and from the starting structure too where the guess goes far. A few collinear magnetic orders are tried wherever a moment survives, and the relaxation keeps the starting symmetry unless such an order lowers it. All this is at 0 K, for perfectly ordered crystals, without zero-point energy, spin–orbit coupling, a Hubbard U or long-range dispersion forces. VASP gives the energies, forces and stresses, and our own optimiser moves the atoms and the cell, with the stress corrected for the finite cutoff. In our tests 14 of 17 magnets with up to four atoms gave a result, for 4 to 38 core-hours each, and most larger ones hadn't after three hours on 16 CPUs. Its stress missed its energy's slope by enough to move the volumes of elemental H, Mn and Fe by 4 to 5%, and its forces on Zr were noisy by up to 0.08 eV/Å. Two elements that it doesn't take here converged in it to energies that seem too low by over 0.1 eV per atom, and a compound could do the same.", "caveats": ["In our tests this functional took one or more elements, which it isn't run on, to energies that seem too low by over 0.1 eV per atom. A compound could do the same."]}, "structure": {"cell": {"a": 3.658, "c": 5.976}, "sites": [["Zr", "1a", 0, 0, 0], ["S", "2d", "1/3", "2/3", 0.2423]], "relaxed_in": "OFR2", "starting_structure": "a calculated one from the Materials Project", "before_relaxation": {"space_group": "P-3m1", "cell": {"a": 3.691, "c": 6.041}, "sites": [["Zr", "1a", 0, 0, 0], ["S", "2d", "1/3", "2/3", 0.2379]]}}, "values": {"volume_Å3_per_atom": 23.08, "density_g_per_cm3": 3.73, "formation_energy_eV_per_atom": -1.695, "band_gap_eV": 1.09, "least_direct_gap_eV": 1.78, "magnetic_order": "none"}, "notes_on_the_results": {"notes": ["Relaxed ZrS₂: space group P-3m1, 3 atoms in the primitive cell, 23.08 Å³ per atom, 3.73 g/cm³", "Neighbours: Zr has 6 S at 2.56 Å [ZrS₆ octahedron]. S has 3 Zr at 2.56 Å. The shortest Zr–Zr distance is 3.66 Å.", "The strongest bonds, judged by their lengths, form layers, and the shortest contact between those is S–S at 3.73 Å.", "Formation energy: −1.695 eV per atom, from hcp Zr (space group P6_3/mmc) and orthorhombic S₈ (space group Fddd).", "Magnetism: no moments survive from a start with parallel spins.", "Band gap (OFR2): 1.09 eV, indirect, from a point near k = (0.04, 0.09, 0.01) to L. The least direct gap is 1.78 eV, at Γ. Here k is in the reciprocal axes of the conventional cell."]}, "run_times": {"this_calculation": ["VASP, OFR2 single point (3 atoms, 75 k-points, spin-polarised, light settings): 8.7 min on 4 vCPUs (AMD EPYC).", "The learned potential PET-OMat, finite-difference Hessian to precondition DFT's relaxation, 2 runs (3 atoms): 10 s each on 4 vCPUs (AMD EPYC).", "VASP, OFR2 relaxation, 2 runs (3 atoms): 7.5 min (320 k-points, 3 steps) and 13 min (75 k-points, 8 steps) on 4 vCPUs (AMD EPYC).", "VASP, OFR2 single point with band energies (3 atoms, 196 k-points, bands at 204 k-points): 8.6 min on 4 vCPUs (AMD EPYC).", "Together these used 2.6 vCPU-hours."]}}